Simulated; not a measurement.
{"formula": "Zr3Tc2Al", "space_group": "P4/mmm", "property": "electric field gradients and quadrupole couplings", "method": {"name": "r²SCAN", "program": "dft", "known_error": "In our tests on 74 crystals, 83 quadrupole couplings of various elements lay typically 10% from the measured ones, and within 25% four times in five, though small ones can be far off."}, "notes": ["The gradients are for atoms at rest. Vzz is the tensor's principal value of largest size. A coupling is the size of eQVzz/h, for the isotope's tabulated quadrupole moment Q (Stone, IAEA, INDC(NDS)-0833, 2021). A site's number counts its element's sites in the structure's order."], "caution": "Some of these results are doubtful; see the notes after them.", "values": {"sites": {"Zr1": {"Vzz_1e21_V_per_m2": null}, "Zr2": {"Vzz_1e21_V_per_m2": 2.35, "asymmetry": 0.0, "isotope": "91Zr", "quadrupole_coupling_size_MHz": 10.0, "highest_NQR_line_MHz": 3.0}, "Tc": {"Vzz_1e21_V_per_m2": 0.5, "asymmetry": 0.0, "isotope": "99Tc", "quadrupole_coupling_size_MHz": 1.57, "highest_NQR_line_MHz": 0.262}, "Al": {"Vzz_1e21_V_per_m2": -0.47, "asymmetry": 0.0, "Vzz_axis": "along c (towards a neighbouring Tc)", "isotope": "27Al", "quadrupole_coupling_size_MHz": 1.67, "highest_NQR_line_MHz": 0.501}}}, "structure": {"cell": {"a": 3.346, "c": 9.765}, "sites": [["Zr", "1a", 0, 0, 0], ["Zr", "2g", 0, 0, 0.3235], ["Tc", "2h", 0.5, 0.5, 0.1706], ["Al", "1d", 0.5, 0.5, 0.5]], "relaxed_in": "r²SCAN", "starting_structure": "a calculated one from the Open Quantum Materials Database"}, "ground_state": {"method": "r²SCAN", "program": "dft", "energy_above_hull_meV_per_atom": 0, "magnetic_order": "none"}, "notes_on_the_results": {"notes": ["In 10²¹ V/m², Vzz comes out as −0.37 (asymmetry 0.00) at Zr1. That isn't given as a value, since it changes much with the k-points.", "By Löwdin's projections, Al's p orbital along the axis of Vzz holds 0.88 electrons, and the two across it 0.81 each on average. These counts move charge from anions to cations, so they compare only between sites with like neighbours, and to about 0.03 electron. In our tests an imbalance of under 0.2 electron followed the gradient poorly.", "At Zr2 and Tc, a coarser mesh of k-points may change the gradient by up to a quarter, or by 0.04 × 10²¹ V/m² where it is small."]}, "run_times": {"this_property": ["r²SCAN single point with electric field gradients (6 atoms, 3,468 k-points): 11 s on 16 vCPUs (Intel Xeon).", "r²SCAN single point with electric field gradients (6 atoms, 1,800 k-points): 26 s on 4 vCPUs (Intel Xeon).", "r²SCAN single point (6 atoms, 864 k-points): 24 s on 4 vCPUs (Intel Xeon).", "Together these used 6.3 vCPU-minutes."]}}